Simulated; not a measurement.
{"formula": "TlBH4", "space_group": "F-43m", "property": "spin–orbit splittings at the band edges", "method": {"name": "r²SCAN with spin–orbit coupling", "program": "dft", "known_error": "In our tests on 11 semiconductors with no atom heavier than tellurium, r²SCAN's split-off energies were typically 5% under the measured ones (in Carrier and Wei, arXiv:cond-mat/0403409), while its gaps are usually too narrow, and its spin splittings have had only one test against measurement (Sakano et al., arXiv:1205.3005)."}, "notes": ["The bands, and so the gap, were made self-consistent with spin–orbit coupling, with no atom moved.", "Coordinates of k are in the reciprocal axes of the conventional cell.", "The remaining notes are on the crystal's structure and ground state.", "The gap in r²SCAN is typically 20 to 30% too narrow, by our tests.", "With spin–orbit coupling a gap in r²SCAN is usually too narrow, so it needn't be nearer the real one than the gap without."], "values": {"r²SCAN_gap_without_the_coupling_eV": 4.32, "r²SCAN_gap_with_the_coupling_eV": 3.87, "valence_top_at": "L", "conduction_bottom_at": "near k = (0.56, 0.54, 0.37)", "valence_spin_splitting_meV": 0, "valence_spin_splitting_coefficient_α_eV_Å": 0.06, "conduction_spin_splitting_meV": 350, "conduction_spin_splitting_coefficient_α_eV_Å": 1.4}, "structure": {"cell": {"a": 6.784}, "sites": [["Tl", "4a", 0, 0, 0], ["B", "4b", 0.5, 0.5, 0.5], ["H", "16e", 0.3955, 0.3955, 0.3955]], "relaxed_in": "r²SCAN", "starting_structure": "a calculated one, made by putting other elements into a structure from the Materials Project or the Crystallography Open Database and relaxing it with the learned potential PET-OMat"}, "ground_state": {"method": "r²SCAN", "program": "dft", "energy_above_hull_meV_per_atom": 8, "magnetic_order": "none"}, "notes_on_the_results": {"notes": ["Without the coupling, neither edge is a threefold level that lies clear of the other bands, so no split-off energy is given.", "Spins at the valence edge: the band's two branches lie within 1 meV of each other. Near L they part by 2αk, with a linear coefficient α of 0.06 eV Å across [1 1 1] and next to nothing along it. The spins circle round the point at right angles to k, in Rashba's pattern. Their component along any one axis makes up at most 50% of their squared length, with each direction of k weighted by its splitting squared. The points that are equivalent to it, or nearly, have other axes, and over them all the share is 33%. Rashba's pattern makes up 100% of the spins' squared length, with the same weights.", "Spins at the conduction edge: the band's two branches lie 350 meV apart. The edge lies 0.135 Å⁻¹ from L, where time reversal makes them meet, and 95 meV lower than the band there. Near L they part by 2αk, with a linear coefficient α of 1.44 eV Å across [1 1 1] and next to nothing along it. The spins circle round the point at right angles to k, in Rashba's pattern. Their component along any one axis makes up at most 50% of their squared length, with each direction of k weighted by its splitting squared. The points that are equivalent to it, or nearly, have other axes, and over them all the share is 33%. Rashba's pattern makes up 100% of the spins' squared length, with the same weights."]}, "run_times": {"this_property": ["r²SCAN+SOC single point with band energies (6 atoms, 5×5×5 k-mesh, with a search for the band edges over many further k-points): 7 s on 16 vCPUs (Intel Xeon)."]}}